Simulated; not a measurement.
{"formula": "YSeF", "space_group": "Cmcm", "property": "elastic stiffness", "method": {"name": "r²SCAN, from the stresses under strains of about 1% with the atoms relaxed, at 0 K", "program": "dft", "known_error": "In our tests of r²SCAN on semiconductors and insulators without moments, the bulk modulus was typically 6% from the measured one (167 crystals), and the shear modulus 4%, mostly too high (57)."}, "notes": ["The constants are the independent ones, in Voigt's notation, with x along a and y in the plane of a and b.", "The first three moduli are a polycrystal's, as Hill's means of Reuss's and Voigt's bounds, and they give the sound speeds and the Debye temperature. The hydrostatic bulk modulus is a single crystal's, in the limit of zero pressure. The minimum conductivity is Cahill's estimate of what vibrations alone would carry in the same solid fully disordered, at high temperature, and isn't the crystal's.", "An elastically stable crystal can still have unstable vibrations.", "The remaining notes are on the crystal's structure and ground state.", "The gap in r²SCAN is typically 20 to 30% too narrow, by our tests."], "caution": "Some of these results are doubtful; see the notes after them.", "values": {"bulk_modulus_GPa": 59.3, "shear_modulus_GPa": 24.9, "young_modulus_GPa": 65.6, "poisson_ratio": 0.32, "elastically_stable": true, "elastic_constants_GPa": {"C11": 187, "C12": 29.7, "C13": 28.0, "C22": 70.7, "C23": 31.5, "C33": 137, "C44": 33.2, "C55": 24.1, "C66": 5.8}, "density_g_per_cm3": 4.72, "hydrostatic_bulk_modulus_GPa": 55.0, "bulk_modulus_bounds_GPa": [55.0, 63.6], "shear_modulus_bounds_GPa": [16.9, 33.0], "universal_anisotropy_index": 4.9, "bulk_over_shear_modulus": 2.38, "young_moduli_along_x_y_z_GPa": [173, 60.5, 121], "linear_compressibilities_along_x_y_z_per_TPa": [2.97, 11.0, 4.17], "longitudinal_sound_speed_km_per_s": 4.43, "transverse_sound_speed_km_per_s": 2.3, "mean_sound_speed_km_per_s": 2.57, "debye_temperature_K": 274, "minimum_lattice_thermal_conductivity_W_per_m_K": 0.64}, "structure": {"cell": {"a": 5.604, "b": 11.467, "c": 4.092}, "sites": [["Y", "4c", 0, 0.1457, 0.25], ["Se", "4c", 0, 0.6685, 0.25], ["F", "4c", 0, 0.9425, 0.25]], "relaxed_in": "r²SCAN", "starting_structure": "a calculated one from the Materials Project"}, "ground_state": {"method": "r²SCAN", "program": "dft", "energy_above_hull_meV_per_atom": 12, "magnetic_order": "none"}, "notes_on_the_results": {"notes": ["The crystal is so anisotropic that its polycrystal's shear modulus, and what follows from that, is only a rough guide.", "The remaining notes are on the crystal's structure and ground state.", "The crystal's relaxation began in space group Pnma with 12 atoms in the primitive cell, and ended within 0.03 Å of the higher symmetry of space group Cmcm."]}, "run_times": {"this_property": ["r²SCAN relaxation in a fixed cell for the elastic constants, 7 runs (6 atoms, 144 k-points): from 11 s (2 steps) to 20 s (6 steps) on 4 vCPUs (AMD EPYC), summing to 1.9 min."]}}